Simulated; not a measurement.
{"formula": "Cu(OH)F", "space_group": "P2_1/c", "property": "effective masses", "method": {"name": "r²SCAN+rVV10 without spin–orbit coupling or phonons, as the bare bands' conductivity masses, averaged over each edge's carriers at 300 K", "program": "The DFT code and BoltzTraP2 26.3.1", "known_error": "We have no test on magnets or on bands as narrow as its electrons' and holes', whose masses depend strongly on the functional, and whose real carriers often hop as small polarons."}, "notes": ["The layers lie in the bc plane.", "A carrier's mass is the harmonic mean over directions.", "The distance to the next band is the least at one k-point, among the states within 0.1 eV of the edge.", "The moments are held in their order, which a real crystal may have lost at 300 K. Another order, even of nearly the same energy, can halve or double a heavy mass.", "Values are capped at 50 mₑ. A heavier mass is only rough, and the interpolation's noise can make it far too light.", "Coordinates of k are in the reciprocal axes of the conventional cell.", "The remaining notes are on the crystal's structure and ground state.", "Without a U, the gap in r²SCAN+rVV10 of a compound with moments on an open d shell can be several times too narrow.", "r²SCAN+rVV10 can choose the wrong magnetic order, or give one to a crystal that really has none."], "caution": "Some of these results are doubtful; see the notes after them.", "values": {"electron_mass_mₑ": 5.5, "electron_masses_by_direction_mₑ": {"at 4° from c": 3.4, "along b": 4.3, "at 4° from the normal to the bc plane": "over 50"}, "electron_mass_within_layers_mₑ": 3.8, "electron_density_of_states_mass_mₑ": 7.3, "effective_density_of_conduction_states_at_300_K_per_cm3": 4.9e+20, "conduction_bottom_at": "zone-boundary point k = (0, 0, 0.5)", "distance_to_the_next_conduction_band_of_its_spin_eV": 0.27, "hole_mass_mₑ": 7.4, "hole_masses_by_direction_mₑ": {"along b": 3.9, "at 12° from the normal to the ab plane": 10, "at 12° from a": 19}, "hole_mass_within_layers_mₑ": 5.7, "hole_density_of_states_mass_mₑ": 7.2, "effective_density_of_valence_states_at_300_K_per_cm3": 4.8e+20, "valence_top_at": "zone-boundary point k = (0.5, 0, −0.5)", "distance_to_the_next_valence_band_of_its_spin_eV": 0.01}, "structure": {"cell": {"a": 5.039, "b": 6.309, "c": 5.291, "beta": 113.61}, "sites": [["Cu", "4e", 0.01, 0.1208, 0.2428], ["O", "4e", 0.174, 0.6383, 0.6613], ["H", "4e", 0.3891, 0.6368, 0.7494], ["F", "4e", 0.2722, 0.1127, 0.6275]], "relaxed_in": "r²SCAN+rVV10", "starting_structure": "a measured one from the Crystallography Open Database"}, "ground_state": {"method": "r²SCAN+rVV10", "program": "dft", "energy_above_hull_meV_per_atom": 5, "magnetic_order": "antiferromagnetic"}, "notes_on_the_results": {"notes": ["Electrons, whose edge lies at the zone-boundary point k = (0, 0, 0.5): 3.37 mₑ at 4° from c, 4.35 along b and 63 at 4° from the normal to the bc plane, with a harmonic mean of 5.53. Within the layers the mass runs from 3.38 mₑ along c to 4.35 along b, with a harmonic mean of 3.81. Their density-of-states mass, with all bands and valleys, is 7.30 mₑ. At the edge's own wavevector, the next band of its spin lies 0.53 eV higher. Among the states within 0.1 eV of the edge, that vertical distance falls to about 0.27 eV.", "The gap of these bands, 1.49 eV, is well under HSE06's, 4.26, but HSE06 can overstate the gaps of such compounds, so either may be the nearer.", "The remaining notes are on the crystal's structure and ground state.", "The crystal lies 5 meV per atom above another structure of this formula, one from our own calculations in space group P2_12_12_1."]}, "run_times": {"this_property": ["r²SCAN+rVV10 single point with band energies, 5 runs (16 atoms, 240 k-points, spin-polarised): from 23 s (bands at 63 k-points) to 44 s (bands at 320 k-points) on 16 vCPUs (AMD EPYC), summing to 2.5 min.", "BoltzTraP2, band interpolation and Boltzmann transport (16 atoms, 10 bands, 422 irreducible k-points): 12 s on 4 vCPUs (AMD EPYC).", "Together these used 42 vCPU-minutes."]}}